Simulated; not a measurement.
{"formula": "K3AgCd2F9", "space_group": "P-3m1", "property": "magnetic ordering temperature, exchange couplings and magnons", "method": {"name": "r²SCAN linear response, with a classical Monte Carlo", "program": "The DFT code and UppASD 6.0.2"}, "notes": ["These values belong to the calculated collinear order, which may well not be the real one, and another order would have others.", "The spins are turned slightly, with all the electrons free to relax, and the energy is mapped on E = −Σ J e·e over pairs of unit vectors, so a positive J favours parallel spins.", "The Curie–Weiss temperature is much rougher than an ordering temperature, and can have the wrong sign where couplings compete.", "A coupling's neighbours are the number of such pairs that an atom of its first site has, on average.", "The remaining notes are on the crystal's structure and ground state.", "Without a U, r²SCAN can turn an insulating oxide or halide with moments into a metal.", "r²SCAN can give a metal moments that are too large, or that the real one lacks, and can choose the wrong order."], "caution": "Some of these results are doubtful; see the notes after them.", "structure": {"cell": {"a": 6.175, "c": 7.588}, "sites": [["K", "1a", 0, 0, 0], ["K", "2d", "1/3", "2/3", 0.3474], ["Ag", "1b", 0, 0, 0.5], ["Cd", "2d", "1/3", "2/3", 0.8342], ["F", "3e", 0.5, 0, 0], ["F", "6i", 0.1685, 0.8315, 0.6641]], "relaxed_in": "r²SCAN", "starting_structure": "a calculated one from the Alexandria database"}, "values": {"curie_temperature_K": 116, "mean_field_temperature_K": 226, "curie_weiss_temperature_K": 226, "model_keeps_the_order": true, "magnon_bandwidth_meV": 185, "mean_spins_with_what_they_induce_μB": {"Ag": 1.01}, "chief_couplings": [{"pair": "Ag–Ag", "distance_Å": 6.18, "neighbours": 6, "J_meV": 10.1}, {"pair": "Ag–Ag", "distance_Å": 9.78, "neighbours": 12, "J_meV": 0.08}, {"pair": "Ag–Ag", "distance_Å": 10.7, "neighbours": 6, "J_meV": -0.46}]}, "ground_state": {"method": "r²SCAN", "program": "dft", "energy_above_hull_meV_per_atom": 47, "magnetic_order": "ferromagnetic", "kind_of_order_is_decided_in_this_method": false}, "notes_on_the_results": {"notes": ["An oxide or a halide without a gap is often a false metal, whose couplings can be far from the real crystal's.", "In this calculation it is a metal. Divalent silver is like divalent copper, for which KCuF₃ came out over four times too warm, and it has hardly been tested here.", "All of one atom's couplings add up to: Ag +58.3 meV. The model fades them out between 12 and 24 Å, and each sum is of the faded ones, though the chief couplings are given whole.", "In the model this order is stable against every small turn, so no spiral, canting or other order lies lower.", "In one direction its order has next to no stiffness, since its layers or chains are hardly coupled or since couplings cancel, and a lone layer or chain of such spins never quite orders. So the Monte Carlo's figure is only an estimate: the temperature at which the order spreads across the finite sample that was simulated, or across one of its layers. Whether and where the real crystal orders would depend on its anisotropy and on quantum fluctuations, which are left out.", "The magnons are from linear spin-wave theory without anisotropy, and the stiffness D of ħω = Dq² is 236 meV Å², the geometric mean of three principal values that run from 14 to 960. That is an exchange stiffness A of 0.38 pJ/m. But the long waves depend too much on distant couplings for that to be given as a value. The higher magnons would be broadened by the electrons' spin flips. The model holds these small moments at a fixed size, so its magnons may be far off.", "The response is on a k-mesh of 448 points, with a smearing of 0.1 eV.", "Moments this small change their size as they turn, which the model leaves out, so the temperatures may be wrong by a factor of two or more.", "A metal's distant couplings converge slowly. In our test on 142 metals of up to 16 atoms, by the force theorem, a k-mesh 1.5 times as fine, with the couplings faded out by 36 Å, changed the mean-field temperature by a median 1%. It changed those stiffnesses and magnon speeds that we would give as values by a median 3%, and one in ten by over 14%, and it reversed the order's stability against small turns in 9 of the metals.", "The remaining notes are on the crystal's structure and ground state.", "The magnetic order is undecided, since the lowest states are too close to rank with confidence.", "The Ag ions lie on a symmetry axis and, by a rough count from the net moment, may have their d level partly filled. Uniform strains that split it led to no clearly lower state, but no run started from a Jahn–Teller distortion that alternates from ion to ion. So r²SCAN could have missed a gap that needs such a distortion, or an order of the orbitals or charges.", "The ground state's Fermi level lies about 0.2 eV below a gap of about 2.6 eV, with 1 hole between them for every 15 atoms."]}, "run_times": {"this_property": ["r²SCAN single point (15 atoms, 72 k-points, spin-polarised, light settings): 19 s on 4 vCPUs (Intel Xeon).", "r²SCAN single point with exchange couplings (15 atoms, 448 k-points, spin-polarised): 3.8 min on 8 vCPUs (Intel Xeon).", "UppASD, classical Heisenberg Monte Carlo temperature scan with the model's ground state and spin waves (1 spin and 126 couplings per cell, supercells of some thousands of spins): 2.6 min on 2 vCPUs (AMD EPYC).", "Together these used 36 vCPU-minutes."]}}